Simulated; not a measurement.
{"formula": "Li3P7", "space_group": "P2_12_12_1", "property": "point defect", "of": {"defect": "P vacancy", "site": ["P", "4a", 0.0339, 0.9436, 0.566]}, "method": {"name": "HSE06 supercell at one k-point, with the atoms held where r²SCAN left them after a search in PBEsol, and corrected for its size", "program": "VASP 6.6.1, with our DFT code for the band gap and the permittivities, and pydefect 0.10.1 for the correction"}, "notes": ["The remaining notes are on the crystal's structure and ground state.", "The gap in r²SCAN is typically 20 to 30% too narrow, by our tests."], "caution": "Some of these results are doubtful; see the notes after them.", "values": {"host_band_gap_eV": 2.54, "stable_charges": [1, 0, -1, -2, -3], "further_charges_may_be_stable": true, "transition_levels": [{"charges": "+1/0", "above_valence_band_eV": 1.24, "below_conduction_band_eV": 1.29}, {"charges": "0/-1", "above_valence_band_eV": 1.42, "below_conduction_band_eV": 1.12}, {"charges": "-1/-2", "above_valence_band_eV": 1.55, "below_conduction_band_eV": 0.99}, {"charges": "-2/-3", "above_valence_band_eV": 2.11, "below_conduction_band_eV": 0.43}]}, "structure": {"cell": {"a": 7.625, "b": 9.831, "c": 10.536}, "sites": [["Li", "4a", 0.0703, 0.0255, 0.0147], ["Li", "4a", 0.0977, 0.801, 0.8093], ["Li", "4a", 0.1508, 0.6929, 0.3161], ["P", "4a", 0.0334, 0.9298, 0.2343], ["P", "4a", 0.0339, 0.9436, 0.566], ["P", "4a", 0.0945, 0.6334, 0.0048], ["P", "4a", 0.1265, 0.2816, 0.0046], ["P", "4a", 0.1366, 0.0483, 0.3882], ["P", "4a", 0.1841, 0.4287, 0.6178], ["P", "4a", 0.218, 0.3747, 0.1805]], "relaxed_in": "r²SCAN", "starting_structure": "a calculated one from the Materials Project"}, "ground_state": {"method": "r²SCAN", "program": "our DFT code", "energy_above_hull_meV_per_atom": 3, "magnetic_order": "none"}, "notes_on_the_results": {"notes": ["Charges from +3 to −3 were calculated, in a supercell of 80 atoms whose images lie 12.4 Å apart. There, at one mean-value k-point, away from Γ, VASP relaxed 20 defect structures with PBEsol, and then, with r²SCAN, the best at each charge that the defect held. A relaxation stops, often at its first step in the second functional, once it is predicted to gain under 4 meV more in the first or 8 meV in the second, and that gain is counted. One that runs out of steps may have up to 50 meV left. The size correction (after Kumagai and Oba) uses a static permittivity of 9.1 to 10.4 by axis. Of three sites it is on the one that is lowest at a charge of +1, by 0.11 and 0.33 eV in PBEsol. Its other charges were started only there, and on another site its levels may differ. Of the seven sites that P has, only three were calculated.", "VASP then ran HSE06 on eight of the defect's structures and on the perfect cell, with the atoms held. Those are the states that were stable in r²SCAN or might become so, and the hybrid hasn't tested any other charge. The valence-band top is the perfect cell's highest level, moved by r²SCAN's step from its k-point to the true top, and the gap of 2.5 eV is HSE06's by our DFT code.", "As the Fermi level rises through the gap, the defect's charge seems to go from +1 to 0, then −1, then −2, then −3. (+1/0) lies 1.24 eV above the valence-band top and 1.29 eV below the conduction-band bottom. (0/−1) lies 1.42 eV above the valence-band top and 1.12 eV below the conduction-band bottom. (−1/−2) lies 1.55 eV above the valence-band top and 0.99 eV below the conduction-band bottom. (−2/−3) lies 2.11 eV above the valence-band top and 0.43 eV below the conduction-band bottom.", "Counting from the valence-band top, the study from r²SCAN's energies, in the same gap, has (+1/−1) at 1.27 eV; (−1/−2) at 1.69 eV; (−2/−3) at 2.20 eV.", "At a charge of +1, one P atom nearby moves 1.4 Å away from the site, and then has 2 P at 2.21 Å and 1 Li at 2.51 Å, while 2 other P atoms move 0.8 Å. At a charge of 0, with one unpaired electron and 72% of the atoms' spin on two P, one P atom nearby moves 1.3 Å away from the site, and then has 2 P at 2.23 Å and 3 Li at 2.50 to 2.70 Å, while 2 other P atoms move 0.7 Å. At a charge of −1, its 3 nearest P (at first 2.14 to 2.28 Å away) move by up to 0.3 Å outwards. At a charge of −2, with one unpaired electron and 62% of the atoms' spin on two P, one Li atom nearby moves 2.4 Å, into the empty site, and then has 3 P at 2.38 to 2.80 Å. At a charge of −3, one Li atom nearby moves 2.4 Å, into the empty site, and then has 3 P at 2.47 to 2.71 Å, and two P have formed a bond of 2.22 Å.", "At a charge of −2 and −3 it has in effect become Li on P's site beside a vacancy of Li. No barrier to that change was calculated, so a plain vacancy may persist, with other levels. Only the nearest neighbours are listed, so longer bonds may be left out.", "The study in r²SCAN has these doubts, which the hybrid hasn't tested. A separate search, for the crystal's doping limits, found this defect lower, with a formation energy at the valence-band top of 2.53 eV at a charge of −1, though perhaps on another site. So a stable charge or a level may be missing or wrong here.", "The charges 0 and −1 are stable by 0.09 eV at most, which is within this method's error, so they may not all be stable. HSE06 often makes so wide a gap too narrow, by a few tenths of an eV or, in the widest, by over 2 eV, so levels may lie further from one edge or both than is given, and one just inside the true gap may be missed."], "on_the_method": {"known_error": "This sort of defect wasn't checked systematically, but donors' levels deeper than 0.1 eV were 0.3 eV from measured ones on average, and anion vacancies' 0.5 eV."}}, "run_times": {"this_property": ["Our DFT code, r²SCAN single point (40 atoms, 3×3×3 k-mesh): 8 s on 16 vCPUs (AMD EPYC).", "Our DFT code, HSE06 single point with band energies (40 atoms, 3×3×3 k-mesh, bands at 3 k-points): 4.7 min on 32 vCPUs (AMD EPYC).", "Our DFT code, r²SCAN single point with band energies (40 atoms, 36 k-points, bands at 4 k-points): 13 s on 16 vCPUs (AMD EPYC).", "Our DFT code, r²SCAN DFPT Γ-point phonons, permittivity and Born charges with their ground state (40 atoms, 24 k-points, further k-points of its own for the field's response): 3.8 min on 16 vCPUs (AMD EPYC).", "pydefect, finite-size charge corrections, 43 runs: 2 to 3 s each on 4 vCPUs, summing to 1.7 min.", "Its runs, timed or not, include those on the perfect crystal, and the semilocal search for the defect's structures."]}}